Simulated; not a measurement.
{"formula": "MoI3", "space_group": "P2_1/m", "property": "relaxed structure and formation energy", "method": {"name": "r²SCAN+U+rVV10 (U = 2.7 eV on Mo)", "program": "our DFT code", "known_error": "On oxides and halides with a U in our tests, it missed measured formation enthalpies by 0.03 eV per atom and volumes by 2% on average. Its competing phases and elements may have used any of our builds. Put on one zero, their energies agreed within 0.13 meV per atom in nine of ten, but about one magnetic run in fifty ended in another state."}, "notes": ["The values with spin–orbit coupling rest on a further run, with no atom moved and the spins started along c. All the others leave it out. In our tests on six compounds, our DFT code and VASP differed by 0.01 eV per atom on average in the coupling's effect on the formation energy.", "The hull is built from a list of measured and predicted phases of these elements, in the same method. Most of those were relaxed by a learned potential and then loosely by DFT, which in a few left the potential's cell as it was.", "The energies of the metals with a U, and of O₂, F₂ and Cl₂, each have a shift that is fitted to measured formation enthalpies.", "A label such as Mo1 counts that element's sites, in the structure's order.", "The formation energy is relative to Mo's fitted energy and solid I₂.", "Its gap is called direct or indirect in the zone of the magnetic cell, which is twice as large as the crystal's primitive cell and folds its bands.", "r²SCAN+U+rVV10 can choose the wrong magnetic order, or give one to a crystal that really has none."], "caution": "Some of these results are doubtful; see the notes after them.", "values": {"formation_energy_eV_per_atom": -0.118, "energy_above_hull_meV_per_atom": 375, "band_gap_eV": 0.97, "gap_is_direct": true, "least_direct_gap_eV": 0.97, "density_g_per_cm3": 5.26, "volume_Å3_per_atom": 37.61, "magnetic_order": "antiferromagnetic", "kind_of_order_is_decided_in_this_method": true, "net_moment_μB_per_formula_unit": 0.0, "formation_energy_with_spin_orbit_eV_per_atom": -0.105, "band_gap_with_spin_orbit_eV": 0.87, "dimensions_of_bonding": 1, "is_polar": false, "nearest_neighbours_Å": {"I–I": 2.69, "Mo–I": 2.8}, "neighbours": {"Mo1, Mo2 and Mo3": "5 I at 2.80 to 2.88 Å and 4 Mo at 2.89 to 3.06 Å", "I1": "2 Mo at 2.88 Å (126° apart)", "I2, I3 and I9": "1 I at 2.69 to 2.81 Å", "I4": "2 I at 2.94 Å (172° apart)", "I5, I6, I7 and I10": "3 Mo at 2.80 to 2.83 Å", "I8": "1 Mo at 2.83 Å", "I11": "1 Mo at 2.86 Å and 1 I at 2.94 Å (Mo–I–I 106°)"}, "lowest_mixture_of_other_formulas": [{"formula": "MoI4", "space_group": "P2/c", "share_of_atoms": 0.938, "formation_energy_eV_per_atom": -0.292, "structure_is_by_analogy": true}, {"formula": "Mo", "share_of_atoms": 0.062}], "energy_above_that_mixture_meV_per_atom": 155}, "measured": ["Measured on MoI3 (phase not stated): formation enthalpy -113 kJ/mol, or -0.293 eV/atom.", "Measured on MoI3 (phase not stated): formation enthalpy -113 kJ/mol."], "structure": {"cell": {"a": 10.535, "b": 18.311, "c": 10.812, "beta": 120.06}, "sites": [["Mo", "4f", 0.0625, 0.1099, 0.4891], ["Mo", "4f", 0.122, 0.0045, 0.7317], ["Mo", "4f", 0.1742, 0.5359, 0.5003], ["I", "2e", 0.1695, 0.25, 0.4615], ["I", "2e", 0.2102, 0.25, 0.0949], ["I", "2e", 0.3938, 0.25, 0.9895], ["I", "2e", 0.587, 0.25, 0.4943], ["I", "4f", 0.0049, 0.6431, 0.2955], ["I", "4f", 0.122, 0.0615, 0.2764], ["I", "4f", 0.2313, 0.6344, 0.7217], ["I", "4f", 0.2784, 0.0093, 0.0339], ["I", "4f", 0.2472, 0.6733, 0.0801], ["I", "4f", 0.3455, 0.0718, 0.7045], ["I", "4f", 0.4334, 0.5899, 0.5084]], "relaxed_in": "r²SCAN+U+rVV10 (U = 2.7 eV on Mo)", "before_relaxation": {"source": "a calculated one from the Materials Cloud three-dimensional crystals database, as copied in the data set Massive Atomic Diversity", "space_group": "P2_1/m", "cell": {"a": 10.393, "b": 17.823, "c": 10.641, "beta": 119.22}, "sites": [["Mo", "4f", 0.0557, 0.1002, 0.4955], ["Mo", "4f", 0.1036, 0.002, 0.7029], ["Mo", "4f", 0.1699, 0.5337, 0.499], ["I", "2e", 0.1573, 0.25, 0.4848], ["I", "2e", 0.2348, 0.25, 0.0722], ["I", "2e", 0.4415, 0.25, 0.986], ["I", "2e", 0.5866, 0.25, 0.4992], ["I", "4f", 0.0125, 0.6409, 0.2929], ["I", "4f", 0.1278, 0.0667, 0.2834], ["I", "4f", 0.227, 0.6366, 0.7128], ["I", "4f", 0.2594, 0.0069, 0.008], ["I", "4f", 0.261, 0.6698, 0.0743], ["I", "4f", 0.3426, 0.0708, 0.7049], ["I", "4f", 0.429, 0.5863, 0.5025]]}}, "notes_on_the_results": {"notes": ["DFT reaches this structure both by itself and after a learned potential has taken the relaxation's first steps. No distortion of lower symmetry was looked for, except any that an order of spins or orbitals brings, so the crystal may be unstable against one.", "The crystal's relaxation moved far from the starting structure.", "Through its 5 I, Mo1 shares edges with 4 Mo, and a corner with 1 Mo (Mo–I–Mo 126°). Through their 5 I, Mo2 and Mo3 each share edges with 4 Mo.", "The strongest bonds, judged by their lengths, form chains and separate I₂ groups, and the shortest contact between those is I–I at 3.42 Å.", "The crystal lies 375 meV per atom above another structure of this formula, one built by analogy with a form of CrI₃, in space group P3_112. That structure has a formation energy of −0.493 eV per atom and 36.8 Å³ per atom, and is listed with 24 atoms in its primitive cell. On its own mesh of k-points, that structure's gap is 2.2 eV in r²SCAN+U+rVV10 (a full calculation may find another magnetic order, and a gap that differs by about 1 eV).", "The lowest calculated mixture of competing phases rests on the fitted energy of Mo, with which that metal's compounds are usually off by 0.1 eV for each of its atoms, and seldom by over 0.3. Alloys and other metal-rich compounds of Mo are left out in r²SCAN+U+rVV10, and one of them might lower the mixture.", "Occupations of the d shells' natural orbitals, out of 1 for each spin, with U = 2.7 eV on Mo: Mo1, majority 0.96, 0.94, 0.91, 0.67, 0.41 and minority 0.29, 0.28, 0.23, 0.20, 0.17; Mo2, majority 0.97, 0.94, 0.91, 0.65, 0.40 and minority 0.29 × 2, 0.23, 0.19, 0.17; Mo3, majority 0.89 × 2, 0.30, 0.28 × 2 and minority 0.88 × 2, 0.30 × 2, 0.28.", "The electrons with a U may settle in several states, and this is the lowest that a search found in this cell.", "A U works against bonds between atoms of Mo or W, and favours moments in their place. In our tests the U stretched the Mo–Mo pairs of four halides 0.6 to 0.7 Å beyond their measured lengths, which r²SCAN alone missed by 0.2 to 0.3. It stretched two other crystals' by 0.2, and left several as they were. In this crystal, atoms of Mo or W have moments, and their polyhedra share edges or faces. Not all such neighbours really bond. But if these do, their moments, their couplings and the gap may be false, and a form with shorter bonds may be more stable.", "Its band edges weren't searched for again with spin–orbit coupling, so its gap with that may be too wide.", "The gap in r²SCAN+U+rVV10 may be too narrow, but a U on Mo or W can also open a gap in a crystal that is really a metal."]}, "run_times": {"relaxation_and_ground_state": ["The learned potential PET-MAD, first guess at the structure, which DFT may not use (48 atoms): 16 s on 4 vCPUs (AMD EPYC).", "Our DFT code, r²SCAN+U+rVV10 single point, 7 runs (48 atoms, spin-polarised): from 7.6 min to 27 min (both of those: 8 k-points, light settings) on 16 vCPUs, summing to 1.8 h.", "Our DFT code, r²SCAN+U+rVV10 single point, 3 runs (48 atoms, spin-polarised): from 30 min (8 k-points) to 54 min (18 k-points, light settings) on 32 vCPUs (Intel Xeon), summing to 2.1 h.", "Our DFT code, r²SCAN+U+rVV10 relaxation, 14 runs: from 51 s (48 atoms, 4 k-points, 8 steps) to 50 min (48 atoms, 24 k-points, spin-polarised, 14 steps) on 16 vCPUs, summing to 2.3 h.", "Our DFT code, r²SCAN+U+rVV10 single point, 29 runs: from 26 s (48 atoms, 8 k-points, light settings) to 9.3 min (48 atoms, 32 k-points, spin-polarised) on 16 vCPUs (Intel Xeon), summing to 79 min.", "Our DFT code, r²SCAN+U+rVV10 relaxation, with its SCF unconverged (48 atoms, 12 k-points, spin-polarised): 32 min on 16 vCPUs (AMD EPYC).", "Our DFT code, r²SCAN+U+rVV10 relaxation, unfinished (48 atoms, 12 k-points, spin-polarised): 5.0 h on 32 vCPUs (Intel Xeon).", "Our DFT code, r²SCAN+U+rVV10 search for the lowest filling of the orbitals, 3 runs (spin-polarised, light settings): from 12 min to 2.3 h (both of those: 48 atoms, 3 k-points) on 16 vCPUs (Intel Xeon), summing to 2.8 h.", "Our DFT code, r²SCAN+U+rVV10 single point, with its SCF unconverged (48 atoms, 8 k-points, spin-polarised): 14 min on 16 vCPUs (Intel Xeon).", "Our DFT code, r²SCAN+U+rVV10 single point with band energies, 3 runs (96 atoms, spin-polarised): from 6.2 min (12 k-points, bands at 7 k-points) to 29 min (12 k-points, bands at 72 k-points) on 16 vCPUs (Intel Xeon), summing to 45 min.", "Our DFT code, r²SCAN+U+rVV10+SOC single point with band energies (96 atoms, 4 k-points, bands at 13 k-points): 28 min on 32 vCPUs (Intel Xeon).", "Together these used 397 vCPU-hours."]}}